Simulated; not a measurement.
{"property": "migration barrier, by several methods", "host": "ZrO2", "host_structure": "monoclinic", "defect": "interstitial Zn", "charge": 2, "unpaired_electrons": 0, "definition": "The highest point of the lowest path that was found on which the guest can travel without end in at least one direction, counted from the defect's lowest form (a form is a relaxed local minimum), at a fixed charge and spin. As for diffusion in equilibrium, the path needn't pass through that form, though a guest that starts there has to get out of it first. The guest may take a host atom's site while that atom stays beside it (within 3.3 Å for the lowest form, unless the path has a lower one, and about 4.7 Å on the way, or 0.3 Å more in the larger cell). It leaves out the energy to form the defect, and any trapping at others. That path is r²SCAN's, for travel within the (1 0 0) plane. A rough first look in r²SCAN tried the charges +2 and 0. This one was taken as the lowest of those over part of the gap. It needn't be the stable one at a given Fermi level.", "in_every_method": "The structures are r²SCAN's, in fixed supercells on the host's r²SCAN lattice, and the other methods' values are at those. A method shares the doubts of those that it builds on. There is no zero-point, thermal or spin–orbit term, and the two functionals have no added dispersion term. The values are for supercells with no spin polarisation, and a state with opposite moments on two parts of the defect can be lower. A charged cell has a uniform background, and no correction, which would nearly cancel in a barrier.", "check_against_measurements": "The only measured barriers of interstitials in oxides were of H, Li and He in TiO₂, SnO₂ and In₂O₃. The methods agreed far better with each other than with those. The search can miss a lower form or path, which no later method would mend, and a measured barrier can include trapping or be along a harder direction.", "methods": [{"method": "r²SCAN", "program": "dft", "how": "Plane-wave PAW DFT, on the host's r²SCAN lattice, with the supercell fixed and all atoms free. Forms were relaxed from many starts and joined by climbing-image elastic bands, in r²SCAN at 420 eV, in 96 sites with one mean-value k-point. The search then went on from its low forms and hops in 240 sites with the Γ point. In all it took 115 relaxations and 77 bands in r²SCAN. r²SCAN's barrier is from single points on the deciding structures, at 520 eV with one mean-value k-point. Those runs were made earlier, and aren't among the times below.", "known_error": "It missed 5 measured barriers in oxides by 0.42 eV on average (at worst 1.16 too low).", "barrier_eV": 2.11}, {"method": "HSE06", "program": "dft", "how": "r²SCAN's value, plus the change from r²SCAN to HSE06 in self-consistent single points, in 96 sites at 520 eV with one mean-value k-point.", "known_error": "It missed 5 measured barriers in oxides by 0.44 eV on average (at worst 1.17 too low).", "barrier_eV": 2.07}, {"method": "RPA+ on r²SCAN's orbitals", "program": "dft", "how": "r²SCAN's value, plus the change from r²SCAN to exact exchange with random-phase correlation and a local short-range correction, evaluated once on r²SCAN's orbitals. That is for the whole cell of 96 sites at 500 eV, without the cores' correlation, at the one k-point (½, ½, 0).", "known_error": "It missed 5 measured barriers in oxides by 0.47 eV on average (at worst 1.16 too low). Another k-point moved its change by up to 0.24 eV in a test with a small gap, and by 0.03 or less in four others.", "barrier_eV": 2.3, "each_run_with_its_scf": ["26.8 minutes on 32 vCPUs, with 25 GiB", "25.9 minutes on 32 vCPUs, with 25 GiB"]}, {"method": "RPA+ on HSE06's orbitals", "program": "dft", "how": "HSE06's value, plus the change from HSE06 to exact exchange with random-phase correlation and a local short-range correction, evaluated once on HSE06's orbitals. That is for the whole cell of 96 sites at 500 eV, without the cores' correlation, at the one k-point (½, ½, 0).", "known_error": "It missed 5 measured barriers in oxides by 0.47 eV on average (at worst 1.16 too low). Other k-points moved its change by up to 0.05 eV in five hops in Si and Ge.", "barrier_eV": 2.3, "each_run_with_its_scf": ["33.9 minutes on 32 vCPUs, with 38 GiB", "33.8 minutes on 32 vCPUs, with 37 GiB"]}, {"method": "CCSD(T) embedded in RPA+", "program": "dft", "how": "The value in RPA+ on HSE06's orbitals, plus the change when coupled cluster with singles, doubles and perturbative triples replaces it for 58 electrons on and around 1 Zn and 6 O, in the same cell and at the same k-point. It keeps about 8 to 11 virtual natural orbitals for each occupied one, with an MP2 correction for more. The rest of the crystal stays in RPA+.", "known_error": "It missed 5 measured barriers in oxides by 0.46 eV on average (at worst 1.13 too low). A larger region or more virtual orbitals moved it by up to 0.03 eV in five simple closed-shell hops.", "barrier_eV": 2.27, "each_run_with_its_scf_and_rpa": ["81.4 minutes on 32 vCPUs, with 40 GiB", "75.7 minutes on 32 vCPUs, with 40 GiB"]}], "warnings_in_those_runs": {"correlation_precision": "With these settings, the correlated method runs partly below double precision."}, "structures": {"about": "r²SCAN's places in the smaller cell, in Å, of the atoms near the change, at the minimum and then at the saddle, where like atoms are paired by nearness. The saddle needn't lie beside the minimum, so the arrows needn't show a single hop, and an atom's periodic image may be nearer to the guest than the place that is shown. A star marks CCSD(T)'s region.", "unit_cell_ang": [[5.154, 0.0, 0.0], [0.0, 5.226, 0.0], [-0.872, 0.0, 5.259]], "supercell_ang": [[-1.744, 0.0, 10.518], [9.436, 0.0, 5.259], [-0.872, 10.451, 5.259]], "atoms": ["Zn* 0.00 0.00 0.00 → 0.41 1.29 -0.70", "O* -0.39 0.61 -1.92 → -0.54 0.53 -2.02", "O* 1.85 0.94 -0.30 → 2.12 0.85 -0.35", "O* -0.93 1.53 0.71 → -0.86 1.57 0.70", "O* -0.35 -1.06 1.59 → -0.28 -1.04 1.58", "O* 0.10 3.24 -0.97 → 0.07 3.19 -0.99", "O* 0.13 -1.85 -0.96 → 0.15 -2.01 -1.02", "Zr 0.88 2.67 0.96 → 0.88 2.81 1.20", "Zr 1.53 -0.52 -1.95 → 1.45 -0.72 -1.88", "Zr -1.65 2.21 -1.29 → -1.87 2.26 -1.32", "Zr -2.27 -0.02 1.48 → -2.06 -0.03 1.38", "O 2.51 -1.53 -0.14 → 2.49 -1.59 -0.10", "O 1.51 1.11 2.31 → 1.55 1.17 2.33", "Zr 0.93 -2.69 0.91 → 0.88 -2.62 0.93", "O 2.44 1.08 -2.97 → 2.38 1.05 -2.94", "O -2.71 -1.48 -0.03 → -2.70 -1.48 -0.07", "O 2.44 3.70 -0.07 → 2.38 3.69 0.01"]}, "run_times": ["r²SCAN single point, in the DFT code, 2 runs (97 atoms): 13 to 14 s each on 16 vCPUs (AMD EPYC).", "HSE06 single point, in the DFT code, 2 runs (97 atoms): 64 to 66 s each on 16 vCPUs (AMD EPYC).", "RPA+ single point on r²SCAN's orbitals, in the DFT code, 2 runs (97 atoms): 1,558 to 1,606 s each on 32 vCPUs (AMD EPYC).", "RPA+ single point on HSE06's orbitals, in the DFT code, 2 runs (97 atoms): 2,030 to 2,034 s each on 32 vCPUs (AMD EPYC).", "CCSD(T) within RPA+ single point on HSE06's orbitals, in the DFT code, 2 runs (97 atoms): 4,543 to 4,884 s each on 32 vCPUs (AMD EPYC)."]}